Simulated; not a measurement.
{"formula": "Ba2Au3Sn4Ge", "space_group": "P-4m2", "property": "Bader charges", "method": {"name": "r²SCAN, with Bader's analysis of the density", "program": "our DFT code", "known_error": "In our tests on over 100 crystals, our DFT code's and VASP's mean charges of an element differed by 0.01 e in the median, and by about 0.3 e at most, in perchlorates, where our DFT code's match a calculation with all the electrons."}, "notes": ["Sites are numbered by element in the order of the structure's list, and are given only where an element's atoms differ by 0.05 e or more.", "A Bader charge is not an oxidation state: in a salt it's usually smaller, and in an alloy it also counts how the atoms share the space.", "Our own script averages the atoms' charges, and gives any maximum of the density on a bond between two like atoms of a non-metal or metalloid to those atoms.", "Electrons between the atoms, as in an electride, count as an atom's unless the density has a maximum there.", "The values leave out spin–orbit coupling."], "values": {"mean_charges_e": {"Ba": 1.31, "Au": -1.04, "Sn": 0.24, "Ge": -0.44}, "charges_of_unlike_sites_e": {"Au1": -0.96, "Au2": -1.08, "Sn1": 0.27, "Sn2": 0.29, "Sn3": 0.2}, "mean_basin_volumes_Å3": {"Ba": 27.4, "Au": 28.6, "Sn": 25.0, "Ge": 24.6}}, "structure": {"cell": {"a": 4.884, "c": 11.114}, "sites": [["Ba", "2g", 0, 0.5, 0.2437], ["Au", "1a", 0, 0, 0], ["Au", "2g", 0, 0.5, 0.6282], ["Sn", "1c", 0.5, 0.5, 0.5], ["Sn", "1d", 0, 0, 0.5], ["Sn", "2g", 0, 0.5, 0.8742], ["Ge", "1b", 0.5, 0.5, 0]], "relaxed_in": "r²SCAN", "starting_structure": "a calculated one from the Alexandria database"}, "ground_state": {"method": "r²SCAN", "program": "our DFT code", "energy_above_hull_meV_per_atom": 13, "magnetic_order": "none"}, "run_times": {"this_property": ["Our DFT code, r²SCAN single point with Bader charges (10 atoms, 300 k-points): 45 s on 4 vCPUs (AMD EPYC)."]}}